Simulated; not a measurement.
{"formula": "RbLiBe2Cl6", "space_group": "R-3", "property": "spin–orbit splittings at the band edges", "method": {"name": "r²SCAN with spin–orbit coupling", "program": "dft", "known_error": "In our tests on 11 semiconductors with no atom heavier than tellurium, r²SCAN's split-off energies were typically 5% under the measured ones (in Carrier and Wei, arXiv:cond-mat/0403409), while its gaps are usually too narrow, and its spin splittings have had only one test against measurement (Sakano et al., arXiv:1205.3005)."}, "notes": ["The bands, and so the gap, were made self-consistent with spin–orbit coupling, with no atom moved.", "The crystal has an inversion, which with time reversal keeps every level twofold, so no band's spins are split.", "Coordinates of k are in the reciprocal axes of the conventional cell.", "The remaining notes are on the crystal's structure and ground state.", "The gap of a halide in r²SCAN+rVV10 is typically 25 to 35% too narrow, by our tests."], "structure": {"cell": {"a": 6.505, "c": 20.875}, "sites": [["Rb", "3a", 0, 0, 0], ["Li", "3b", 0, 0, 0.5], ["Be", "6c", 0, 0, 0.2356], ["Cl", "18f", 0.0137, 0.4036, 0.9062]], "relaxed_in": "r²SCAN+rVV10", "starting_structure": "a calculated one from the Alexandria database"}, "values": {"r²SCAN_gap_without_the_coupling_eV": 6.44, "r²SCAN_gap_with_the_coupling_eV": 6.43, "valence_top_at": "near k = (0.5, −0.44, 0.03)", "conduction_bottom_at": "Γ", "valence_spin_splitting_meV": 0, "valence_spin_splitting_coefficient_α_eV_Å": 0, "conduction_spin_splitting_meV": 0, "conduction_spin_splitting_coefficient_α_eV_Å": 0}, "ground_state": {"method": "r²SCAN+rVV10", "program": "dft", "energy_above_hull_meV_per_atom": 75, "magnetic_order": "none"}, "notes_on_the_results": {"notes": ["Without the coupling, neither edge is a threefold level that lies clear of the other bands, so no split-off energy is given."]}, "run_times": {"this_property": ["r²SCAN single point, 2 runs (10 atoms): 6 s (50 k-points) and 19 s (196 k-points) on 4 vCPUs (Intel Xeon).", "r²SCAN single point with band energies, 2 runs (10 atoms, 50 k-points): 8 s (bands at 13 k-points) and 15 s (bands at 37 k-points) on 4 vCPUs (Intel Xeon).", "r²SCAN+SOC single point with band energies (10 atoms, 50 k-points, with a search for the band edges over many further k-points): 6 s on 16 vCPUs (Intel Xeon).", "Together these used 4.8 vCPU-minutes."]}}